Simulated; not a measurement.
{"formula": "Pt8Ag", "space_group": "I4/mmm", "property": "relaxed structure and formation energy", "method": {"name": "r²SCAN", "program": "dft", "known_error": "On alloys and other crystals with few anions or none in our tests, it missed measured formation enthalpies by 0.05 eV per atom and volumes by 1.5% on average. Its competing phases and elements may have used any of our builds. Put on one zero, their energies agreed within 0.13 meV per atom in nine of ten, but about one magnetic run in fifty ended in another state."}, "notes": ["A learned potential took the relaxation's first steps, and DFT finished it. No distortion of lower symmetry was looked for, except any that an order of spins or orbitals brings, so the crystal may be unstable against one.", "The values with spin–orbit coupling rest on a further run, with no atom moved. All the others leave it out.", "The hull is built from a list of measured and predicted phases of these elements, in the same method. Most of those were relaxed by a learned potential and then loosely by DFT, which in a few left the potential's cell as it was.", "In our tests the cohesive energies of 22 transition metals missed by 0.4 eV per atom on average, and a compound carries its elements' errors in proportion.", "The states at the Fermi level are averaged over about 0.1 eV.", "A label such as Pt1 counts that element's sites, in the structure's order.", "The formation energy is relative to fcc Pt and fcc Ag."], "structure": {"cell": {"a": 8.374, "c": 3.963}, "sites": [["Pt", "8h", 0.3331, 0.3331, 0], ["Pt", "8i", 0.333, 0, 0], ["Ag", "2a", 0, 0, 0]], "relaxed_in": "r²SCAN", "before_relaxation": {"source": "a guess, made by putting other elements into a known structure and scaling its cell", "space_group": "I4/mmm", "cell": {"a": 8.443, "c": 4.004}, "sites": [["Pt", "8h", 0.3368, 0.3368, 0], ["Pt", "8i", 0.3289, 0, 0], ["Ag", "2a", 0, 0, 0]]}}, "values": {"formation_energy_eV_per_atom": 0.016, "energy_above_hull_meV_per_atom": 34, "cohesive_energy_eV_per_atom": 5.35, "band_gap_eV": 0.0, "states_at_fermi_level_per_eV_per_atom": 1.29, "unenhanced_sommerfeld_coefficient_mJ_per_K2_per_mol_of_atoms": 3.04, "density_g_per_cm3": 19.94, "volume_Å3_per_atom": 15.44, "magnetic_order": "none", "formation_energy_with_spin_orbit_eV_per_atom": 0.019, "band_gap_with_spin_orbit_eV": 0.0, "states_at_fermi_level_with_spin_orbit_per_eV_per_atom": 1.32, "dimensions_of_bonding": 3, "is_polar": false, "nearest_neighbours_Å": {"Pt–Ag": 2.79, "Pt–Pt": 2.79}, "neighbours": {"Pt1": "10 Pt (4 at 2.79 and 6 at 2.80 Å) and 2 Ag at 2.80 Å [cuboctahedron]", "Pt2": "1 Ag at 2.79 Å and 11 Pt (2 at 2.79 and 9 at 2.80 Å) [cuboctahedron]", "Ag": "12 Pt (4 at 2.79 and 8 at 2.80 Å) [cuboctahedron]"}, "shortest_distances_of_other_pairs_Å": {"Ag–Ag": 3.96}, "lowest_mixture_of_other_formulas": [{"formula": "Pt", "share_of_atoms": 0.778}, {"formula": "PtAg", "space_group": "R-3m", "share_of_atoms": 0.222, "formation_energy_eV_per_atom": -0.082, "structure_is_from": "the Materials Project"}], "energy_above_that_mixture_meV_per_atom": 34}, "notes_on_the_results": {"notes": ["Another structure of this formula, one from Alexandria in space group P-31m, is level with the crystal, and has nearly the same volume.", "No lower state came from starting with parallel or opposed spins."]}, "run_times": {"relaxation_and_ground_state": ["The learned potential PET-MAD, first guess at the structure, which DFT may not use (9 atoms): 10 s on 4 vCPUs (AMD EPYC).", "r²SCAN single point, 7 runs (9 atoms): from 5 s (320 k-points, light settings) to 20 s (320 k-points, spin-polarised, light settings) on 4 vCPUs, summing to 92 s.", "r²SCAN single point, 5 runs (spin-polarised, light settings): from 13 s to 21 s (both of those: 9 atoms, 320 k-points) on 16 vCPUs (Intel Xeon), summing to 83 s.", "r²SCAN relaxation (9 atoms, 320 k-points, 5 steps): 19 s on 4 vCPUs (Intel Xeon).", "r²SCAN relaxation (9 atoms, 648 k-points, 4 steps): 12 s on 16 vCPUs (Intel Xeon).", "r²SCAN single point with band energies (9 atoms, 320 k-points, bands at 159 k-points): 25 s on 16 vCPUs (Intel Xeon).", "r²SCAN single point with density of states (9 atoms, 192 k-points, 1,536-point k-mesh for the density of states): 28 s on 4 vCPUs (Intel Xeon).", "r²SCAN+SOC single point with density of states (9 atoms, 192 k-points, 1,536-point k-mesh for the density of states): 34 s on 16 vCPUs (Intel Xeon).", "Together these used 51 vCPU-minutes."]}}